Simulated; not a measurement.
{"formula": "NiRh3Ga2", "space_group": "P-3m1", "property": "surface energy and work function", "of": {"face": "(0 0 0 1)", "termination": "half a plane of Rh, with Ga at 0.93 Å beneath it as cut"}, "method": {"name": "r²SCAN on a slab", "program": "dft", "known_error": "In our r²SCAN tests on four faces of Fe and Ni, work functions were 0.25 to 1.0 eV too low, and Fe's mean surface energy matched measurement; other magnets' are untested."}, "notes": ["The slab was started in the crystal's magnetic order, and no other was tried at the face.", "The surface stress is rough: in our test on one face of a metal, it went from 0.8 to 1.9 N/m with the mesh and the thickness.", "The moments are sizes, for each element's outermost atoms, however deep those lie. Each is within a sphere whose radius is about 0.4 of its atom's shortest bond, so a change in that bond at the face changes the value by that alone.", "The cut leaves half of one plane on each side, and a face that ends in a whole plane can have very different values.", "The cut breaks 32.6 Rh–Ga (2.60 to 2.63 Å), 19.6 Rh–Rh (2.96 Å) and 6.5 Ni–Rh (2.58 Å) bonds per nm², for the two new faces together.", "The slab is bare and stoichiometric. A learned potential (PET-OMat) chose its cut and starting positions, from which r²SCAN relaxed it. A reconstruction may have been missed, and no other thickness was tried.", "The remaining notes are on the crystal's structure and ground state.", "r²SCAN can give a metal moments that are too large, or that the real one lacks, and can choose the wrong order."], "structure": {"cell": {"a": 4.205, "c": 5.152}, "sites": [["Ni", "1a", 0, 0, 0], ["Rh", "1b", 0, 0, 0.5], ["Rh", "2d", "1/3", "2/3", 0.1697], ["Ga", "2d", "1/3", "2/3", 0.6799]], "relaxed_in": "r²SCAN", "starting_structure": "a guess, made by putting other elements into another crystal's structure, and relaxing or resizing it with learned potentials", "slab": {"atoms": 24, "thickness_A": 10.3, "surface_cell": {"a": 4.21, "b": 7.28, "gamma": 90.0}}}, "values": {"surface_energy_J_per_m2": 2.06, "work_function_eV": 4.62, "tensile_surface_stress_averaged_over_directions_N_per_m": 2.3, "outer_atoms_move_out_from_slab_middle_A": {"Rh": -0.31}, "moment_within_spheres_of_topmost_atoms_μB": {"Rh": 0.42, "Ni": 0.95}, "their_moment_within_spheres_in_the_crystal_μB": {"Rh": 0.31, "Ni": 1.06}}, "ground_state": {"method": "r²SCAN", "program": "dft", "energy_above_hull_meV_per_atom": 0, "magnetic_order": "ferromagnetic"}, "notes_on_the_results": {"notes": ["Another cut of this face gives 2.06 J/m², as the mean of its two sides."]}, "run_times": {"this_property": ["The learned potential PET-OMat, first guess at the structure, which DFT may not use (6 atoms): 7 s on 4 vCPUs (AMD EPYC).", "The learned potential PET-OMat, screening and relaxations of candidate slabs, 3 runs (at most 96 atoms): from 20 s (1 face) to 2.9 min (14 faces) on 16 vCPUs, summing to 3.8 min.", "r²SCAN relaxation in a fixed cell, 5 runs (spin-polarised, cell with vacuum): from 23 s (12 atoms, 81 k-points, 4 steps) to 2.9 min (36 atoms, 35 k-points, 5 steps) on 16 vCPUs (Intel Xeon), summing to 8.7 min.", "r²SCAN single point, 10 runs (spin-polarised): from 28 s (6 atoms, 13×13×13 k-mesh) to 5.4 min (36 atoms, 77 k-points, cell with vacuum) on 16 vCPUs, summing to 21 min.", "Together these used 9.1 vCPU-hours.", "These runs were for 5 cuts of its faces together."]}}